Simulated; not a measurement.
{"material": "amorphous SiO₂/largely crystalline HfO₂ with an oxide layer of 75% Pb and 25% Cs", "family": "dipole layers between amorphous silica and largely crystalline hafnia", "design": {"dopant": "Cs", "codopant": "Pb", "share": 75}, "added_cations_1e14_per_cm2": {"Cs": 1.81, "Pb": 5.44}, "method": "Learned potentials made this structure. NEP89 quenched the two films, and PET-MAD relaxed them, and then, with every mass set to 25 u, melted the middle of the stack at 5000 K, held it at 3200 K for 4.5 ps, cooled it to 1400 K in 9 ps and then to 100 K, and relaxed it. r²SCAN at 500 eV (PAW, Γ point, dipole correction) then relaxed it for up to 12 steps, towards 0.12 eV/Å. Atoms tagged 0 stayed where the potentials put them, and those tagged 2 moved as one body. The undoped stacks' and crystalline oxides' values were calculated beforehand in the DFT code, with the same PAW files. A threshold shift is the vacuum step of a blank, which is the same stack with a layer of HfO₂, less this stack's.", "check_against_measurements": "This method missed its check: for six elements, differences between mean shifts were 0.32 V off, where 0.25 was allowed and predicting no change gives 0.44. That supports a large change's direction, and not its size. The other quantities are unchecked. No measured shift was compared for Cs. No measured shift was compared for Pb.", "limits": "There is no silicon channel, gate metal or fixed charge, and the layer was put at the interface by hand. The potentials have no explicit long-range electrostatics. PET-MAD's energies favour large dipoles more than r²SCAN's do, so it probably exaggerates differences between layers. The slab's free faces can set its gap. The melt's height is fixed by an assumed volume for each oxide, which the added thickness mostly repeats.", "note": "This is one small glass. Its step scatters from glass to glass by 0.6 to 1.2 V, depending on the layer, so only the mean of many is a prediction. A state's shares are as the DFT code divides it among the atoms, and another division would give other shares.", "zero_of_the_shifts": "The blank only adds HfO₂ to HfO₂, which should shift nothing, yet its vacuum step lies 0.26 ± 0.05 V from that of the stack with no layer, for an unknown cause. So the zero of these shifts is unsure by about that much, and those from the blank were mostly more negative than the measured ones.", "threshold_shift_of_all_cells_V": {"mean": -1.32, "standard_error": 0.08, "cells": 127, "mean_from_the_stack_with_no_layer": -1.052}, "r2SCAN": {"vacuum_step_hafnia_less_silica_eV": 0.171, "slab_gap_eV": 3.613, "highest_filled_state_shares": {"O": 0.76, "Si": 0.0, "Hf": 0.03, "Pb": 0.2, "Cs": 0.0}, "lowest_empty_state_shares": {"O": 0.37, "Si": 0.05, "Hf": 0.0, "Pb": 0.54, "Cs": 0.04}, "threshold_shift_V": -1.779, "largest_force_left_eV_per_angstrom": 0.07, "dopants": {"Cs": {"effective_coordination_number": 7.06, "oxygen_bond_angstrom": 3.176, "share_of_its_oxygens_on_Si": 0.85, "share_of_its_oxygens_on_Hf": 0.31}, "Pb": {"effective_coordination_number": 3.47, "oxygen_bond_angstrom": 2.361, "share_of_its_oxygens_on_Si": 0.26, "share_of_its_oxygens_on_Hf": 0.68}}, "Si_O_Si_bridges": 44, "oxygens_on_one_Si": 8, "O_O_bonds": 0}, "structure_from_the_learned_potentials": {"cell_angstrom": [10.5, 10.5, 30.0], "elements": "O O O Si O Si O Si O O O Si Si O Si O Si O O Si O O O Si Si O O O Si Si O Si O Si O Si O Si O Si O O Si O Si O O O O Si O O O O O O O O O O Si O Si O Si O O O O O Si O Hf Hf O Hf O O O O O O Hf O Hf Hf O Hf O Hf O O O O O Hf Hf Hf O O Hf O Hf O O O O Hf Hf O O O Hf O O O Hf O O Hf O O O Hf O O O O O O Hf O Hf O O O Hf O O Hf O O Hf O Pb Pb O O O Pb Pb O O Pb Pb O O Cs Cs", "tags": "111010011010001111101001000000111001010101100100101101010011110010001110222112122122121111221112111212121121212122121122212221212111212212121221111111111111111", "positions_angstrom": [[2.861, 5.572, 10.056], [2.985, 1.167, 11.886], [4.469, 0.924, 9.913], [3.048, 6.274, 8.56], [5.396, 5.265, 9.513], [3.704, 4.766, 6.095], [3.866, 1.414, 7.605], [2.892, 9.993, 11.675], [9.35, 0.712, 12.229], [5.513, 8.206, 5.48], [9.748, 5.684, 12.299], [8.765, 9.824, 6.413], [5.03, 0.634, 8.422], [2.208, 0.648, 5.656], [7.332, 2.803, 17.042], [4.486, 9.506, 11.644], [5.581, 6.848, 9.065], [7.267, 9.909, 11.185], [8.421, 1.5, 9.956], [8.962, 6.721, 6.604], [4.674, 5.925, 11.916], [8.94, 5.704, 7.884], [10.147, 10.12, 5.568], [4.274, 4.966, 10.648], [7.987, 1.631, 8.4], [7.657, 6.452, 5.634], [0.04, 3.918, 9.041], [5.44, 9.821, 7.531], [5.764, 9.775, 5.924], [8.961, 4.293, 8.68], [2.039, 9.238, 12.778], [6.014, 9.543, 12.282], [0.485, 1.33, 9.099], [3.611, 1.467, 6.005], [2.461, 5.691, 5.492], [6.14, 6.687, 11.849], [8.666, 0.412, 7.603], [8.674, 0.16, 10.838], [1.766, 6.825, 7.739], [0.772, 10.248, 9.237], [6.324, 6.992, 7.678], [8.298, 4.534, 10.132], [3.541, 2.047, 10.642], [6.371, 1.542, 8.472], [6.106, 6.777, 6.072], [0.21, 0.938, 17.299], [8.414, 3.063, 7.75], [5.112, 5.533, 5.669], [2.044, 9.864, 10.197], [1.471, 6.856, 6.13], [6.352, 7.392, 10.366], [9.848, 9.761, 10.035], [4.819, 0.511, 5.328], [2.394, 2.786, 9.779], [8.879, 8.308, 7.009], [7.159, 5.499, 12.23], [3.632, 4.993, 7.716], [3.628, 3.132, 5.682], [6.995, 6.169, 19.039], [0.367, 2.732, 11.412], [9.831, 2.254, 12.6], [6.577, 4.302, 16.946], [1.202, 9.896, 6.075], [1.726, 8.403, 5.595], [8.557, 4.784, 11.735], [1.096, 9.805, 7.679], [4.09, 7.516, 8.758], [7.354, 10.024, 5.596], [8.559, 3.295, 12.465], [4.336, 3.411, 11.149], [0.778, 2.724, 9.838], [10.402, 6.494, 5.862], [4.164, 9.43, 24.238], [9.421, 9.426, 24.25], [5.311, 0.678, 24.672], [2.863, 9.231, 20.471], [2.213, 5.441, 18.749], [0.385, 2.426, 22.853], [2.383, 2.588, 15.934], [5.636, 5.929, 22.853], [5.307, 4.18, 24.667], [6.205, 10.39, 13.605], [4.16, 5.927, 24.237], [8.167, 2.426, 22.667], [2.924, 3.997, 17.208], [1.502, 0.678, 23.135], [7.319, 2.71, 18.725], [0.663, 0.871, 19.245], [9.75, 5.437, 19.539], [8.26, 6.201, 20.566], [0.388, 9.427, 22.854], [8.162, 5.929, 22.666], [9.329, 0.371, 19.994], [0.731, 4.083, 17.195], [7.276, 4.153, 20.886], [1.497, 7.676, 23.131], [5.46, 6.021, 16.442], [5.931, 4.378, 19.131], [7.135, 9.176, 18.771], [2.871, 0.682, 24.61], [0.692, 4.13, 19.317], [0.064, 7.672, 24.665], [3.159, 5.831, 20.513], [5.306, 7.678, 24.668], [6.432, 1.59, 16.484], [4.547, 4.372, 20.614], [8.125, 0.678, 24.628], [5.581, 7.97, 18.982], [4.161, 2.427, 24.24], [4.408, 9.757, 19.259], [2.91, 5.924, 22.648], [1.546, 9.538, 18.971], [1.498, 4.176, 23.132], [2.916, 9.438, 22.65], [5.317, 7.952, 16.983], [5.642, 9.43, 22.858], [8.2, 2.229, 20.514], [3.811, 5.144, 15.794], [2.867, 4.179, 24.606], [9.419, 2.423, 24.249], [0.382, 5.924, 22.849], [9.36, 7.921, 20.31], [8.121, 7.678, 24.623], [6.752, 4.178, 23.149], [0.064, 4.174, 24.667], [4.2, 7.557, 20.463], [2.914, 2.425, 22.649], [4.694, 5.819, 18.36], [2.868, 7.68, 24.6], [6.958, 0.717, 21.046], [8.021, 9.444, 20.482], [1.996, 2.454, 18.933], [9.416, 5.924, 24.248], [6.87, 7.751, 21.062], [8.121, 4.177, 24.623], [8.171, 9.435, 22.667], [0.285, 2.436, 16.095], [0.068, 0.675, 24.67], [1.712, 7.543, 20.893], [6.756, 0.679, 23.152], [1.842, 0.551, 21.005], [5.641, 2.428, 22.859], [6.751, 7.679, 23.15], [1.7, 4.361, 21.056], [7.246, 9.029, 15.353], [3.77, 2.121, 20.519], [6.914, 6.617, 15.187], [4.488, 3.055, 18.136], [0.008, 2.336, 14.038], [10.426, 8.352, 12.551], [4.469, 0.828, 17.26], [9.332, 8.101, 14.474], [6.278, 7.977, 12.787], [8.97, 5.972, 14.832], [0.386, 7.56, 18.72], [10.059, 2.642, 19.998], [8.78, 2.878, 16.374], [2.002, 4.749, 13.381], [5.729, 2.734, 13.852]]}, "structure_after_r2SCAN": {"cell_angstrom": [10.5, 10.5, 30.0], "elements": "O O O Si O Si O Si O O O Si Si O Si O Si O O Si O O O Si Si O O O Si Si O Si O Si O Si O Si O Si O O Si O Si O O O O Si O O O O O O O O O O Si O Si O Si O O O O O Si O Hf Hf O Hf O O O O O O Hf O Hf Hf O Hf O Hf O O O O O Hf Hf Hf O O Hf O Hf O O O O Hf Hf O O O Hf O O O Hf O O Hf O O O Hf O O O O O O Hf O Hf O O O Hf O O Hf O O Hf O Pb Pb O O O Pb Pb O O Pb Pb O O Cs Cs", "tags": "111010011010001111101001000000111001010101100100101101010011110010001110222112122122121111221112111212121121212122121122212221212111212212121221111111111111111", "positions_angstrom": [[2.871, 5.576, 10.054], [2.984, 1.161, 11.876], [4.478, 0.935, 9.907], [3.048, 6.274, 8.56], [5.394, 5.262, 9.492], [3.704, 4.766, 6.095], [3.866, 1.414, 7.605], [2.903, 9.989, 11.657], [9.352, 0.746, 12.224], [5.513, 8.206, 5.48], [9.82, 5.706, 12.209], [8.765, 9.824, 6.413], [5.03, 0.634, 8.422], [2.208, 0.648, 5.656], [7.438, 2.894, 16.902], [4.501, 9.518, 11.612], [5.584, 6.846, 9.066], [7.276, 9.923, 11.179], [8.424, 1.51, 9.95], [8.962, 6.721, 6.604], [4.716, 5.932, 11.899], [8.94, 5.704, 7.884], [10.147, 10.12, 5.568], [4.288, 4.969, 10.645], [7.987, 1.631, 8.4], [7.657, 6.452, 5.634], [0.04, 3.918, 9.041], [5.44, 9.821, 7.531], [5.764, 9.775, 5.924], [8.961, 4.293, 8.68], [2.062, 9.19, 12.729], [6.018, 9.566, 12.282], [0.492, 1.343, 9.046], [3.611, 1.467, 6.005], [2.461, 5.691, 5.492], [6.178, 6.706, 11.84], [8.666, 0.412, 7.603], [8.682, 0.176, 10.841], [1.766, 6.825, 7.739], [0.774, 10.265, 9.234], [6.324, 6.992, 7.678], [8.289, 4.539, 10.119], [3.54, 2.046, 10.64], [6.371, 1.542, 8.472], [6.106, 6.777, 6.072], [0.333, 1.043, 17.181], [8.414, 3.063, 7.75], [5.112, 5.533, 5.669], [2.06, 9.896, 10.169], [1.471, 6.856, 6.13], [6.382, 7.388, 10.343], [9.854, 9.792, 10.019], [4.819, 0.511, 5.328], [2.416, 2.775, 9.739], [8.879, 8.308, 7.009], [7.213, 5.537, 12.215], [3.632, 4.993, 7.716], [3.628, 3.132, 5.682], [7.074, 6.293, 18.859], [0.405, 2.714, 11.37], [9.872, 2.278, 12.564], [6.676, 4.38, 16.759], [1.202, 9.896, 6.075], [1.726, 8.403, 5.595], [8.602, 4.817, 11.711], [1.096, 9.805, 7.679], [4.09, 7.516, 8.758], [7.354, 10.024, 5.596], [8.616, 3.332, 12.441], [4.327, 3.418, 11.143], [0.8, 2.722, 9.804], [10.402, 6.494, 5.862], [4.271, 9.579, 24.079], [9.528, 9.574, 24.092], [5.418, 0.826, 24.513], [2.977, 9.373, 20.312], [2.304, 5.593, 18.597], [0.492, 2.574, 22.695], [2.496, 2.72, 15.813], [5.743, 6.078, 22.694], [5.414, 4.329, 24.509], [6.196, 10.417, 13.6], [4.267, 6.076, 24.079], [8.274, 2.575, 22.508], [3.032, 4.132, 17.093], [1.609, 0.826, 22.977], [7.419, 2.841, 18.58], [0.772, 1.02, 19.125], [9.821, 5.581, 19.359], [8.335, 6.343, 20.4], [0.495, 9.576, 22.696], [8.269, 6.078, 22.508], [9.439, 0.512, 19.862], [0.832, 4.218, 17.048], [7.368, 4.298, 20.723], [1.604, 7.825, 22.973], [5.558, 6.1, 16.276], [6.032, 4.492, 18.975], [7.25, 9.315, 18.59], [2.978, 0.831, 24.452], [0.77, 4.284, 19.166], [0.171, 7.821, 24.507], [3.242, 5.968, 20.372], [5.414, 7.827, 24.51], [6.56, 1.664, 16.351], [4.642, 4.514, 20.445], [8.232, 0.827, 24.47], [5.69, 8.121, 18.803], [4.268, 2.576, 24.081], [4.512, 9.896, 19.077], [3.017, 6.073, 22.49], [1.656, 9.688, 18.83], [1.605, 4.324, 22.974], [3.023, 9.587, 22.492], [5.46, 8.062, 16.79], [5.749, 9.579, 22.7], [8.306, 2.367, 20.372], [3.92, 5.229, 15.61], [2.974, 4.328, 24.448], [9.526, 2.572, 24.091], [0.489, 6.073, 22.691], [9.445, 8.056, 20.17], [8.229, 7.827, 24.465], [6.859, 4.327, 22.99], [0.171, 4.323, 24.509], [4.292, 7.68, 20.245], [3.021, 2.574, 22.491], [4.784, 5.896, 18.144], [2.975, 7.828, 24.442], [7.057, 0.858, 20.883], [8.117, 9.594, 20.321], [2.112, 2.614, 18.788], [9.523, 6.072, 24.09], [6.951, 7.899, 20.883], [8.228, 4.326, 24.464], [8.278, 9.584, 22.509], [0.408, 2.537, 15.998], [0.175, 0.824, 24.512], [1.814, 7.693, 20.728], [6.863, 0.828, 22.994], [1.957, 0.696, 20.849], [5.748, 2.577, 22.701], [6.858, 7.828, 22.991], [1.776, 4.518, 20.895], [7.32, 9.106, 15.38], [3.887, 2.253, 20.367], [7.07, 6.7, 15.088], [4.596, 3.16, 17.978], [0.1, 2.375, 13.966], [10.43, 8.327, 12.521], [4.544, 0.955, 17.097], [9.501, 8.102, 14.47], [6.284, 8.0, 12.763], [9.094, 5.998, 14.865], [0.503, 7.704, 18.593], [10.16, 2.785, 19.843], [8.898, 2.981, 16.26], [2.053, 4.825, 13.359], [5.794, 2.787, 13.776]]}, "run_times": ["melt and quench of 2 cells with the learned potential PET-MAD, 64 runs (159 atoms): 3,173 to 6,071 s each on 4 vCPUs (AMD EPYC).", "r²SCAN relaxation, 127 runs (159 atoms): 117 to 1,198 s each on 16 vCPUs (AMD EPYC, Intel Xeon).", "HSE06 single point, 4 runs (159 atoms): 474 to 796 s each on 16 vCPUs (AMD EPYC, Intel Xeon)."]}